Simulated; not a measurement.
{"formula": "CrO3", "space_group": "Pnma", "property": "refractive index and optical absorption", "method": {"name": "r²SCAN+rVV10 by independent particles, moved to HSE06's gap, without excitons, local fields, phonons or spin–orbit coupling", "program": "dft", "known_error": "In our tests on 54 crystals with direct gaps over 1.2 eV, it missed the refractive index measured below the gap by 3% on average, while Abbe numbers were about a quarter too high, and absorption near the edge was often only half the measured."}, "notes": ["Local fields would lower the index and the absorption most for light polarised perpendicular to its chains.", "The chromate ion also absorbs light below this gap, by an excitation within the ion, so the gap is no edge of absorption. The onsets and the Abbe number are then too high, and the index too low.", "The onsets share the error of HSE06's gap. We have no test on chromates, and in our tests on 35 oxides of other early transition metals with wide gaps, HSE06 lay 1.0 eV above the measured edge of absorption on average.", "The remaining notes are on the crystal's structure and ground state.", "The gap in r²SCAN+rVV10 is typically 20 to 30% too narrow, by our tests."], "structure": {"cell": {"a": 5.573, "b": 7.77, "c": 5.006}, "sites": [["Cr", "4c", 0.2366, 0.25, 0.0595], ["O", "4c", 0.0305, 0.25, 0.3165], ["O", "8d", 0.1988, 0.088, 0.8786]], "relaxed_in": "r²SCAN+rVV10", "starting_structure": "a calculated one from the Materials Project"}, "values": {"refractive_index_at_long_wavelengths": 2.26, "electronic_permittivity": 5.09, "refractive_index_at_589_nm": 2.4, "refractive_index_at_589_nm_by_polarisation": {"along a": 2.27, "along b": 2.51, "along c": 2.41}, "birefringence_at_long_wavelengths": 0.239, "birefringence_at_589_nm": 0.245, "abbe_number": null, "onset_of_direct_absorption_at_1_per_μm_eV": 3.0, "onset_above_band_gap_eV": 0.33, "onset_of_direct_absorption_at_10_per_μm_eV": 3.55, "direct_absorption_at_589_nm_per_μm": 0, "efficiency_of_an_ideal_solar_cell_0.5_μm_thick_by_direct_absorption_percent": 4.2}, "measured": ["Measured on CrO3 (Ama2): refractive index 1.634 (film, at 193 nm).", "Measured on CrO3 (Ama2): refractive index 1.874 (film, at 564 nm).", "Measured on CrO3 (Ama2): refractive index 1.722 (film, at 248 nm)."], "ground_state": {"method": "r²SCAN+rVV10", "program": "dft", "energy_above_hull_meV_per_atom": 64, "magnetic_order": "none"}, "notes_on_the_results": {"notes": ["Every transition is moved up by 1.13 eV, which makes the least direct gap 2.71 eV, as in HSE06. The band gap in HSE06 is 2.67 eV, and without phonons nothing is absorbed between the two.", "The transition across r²SCAN+rVV10's least direct gap, at Γ, is forbidden or nearly so: its Kane energy 2|p|²/m is under 0.01 eV. The first transition at that point whose mean Kane energy is 1 eV or more lies 1.92 eV higher.", "Some polarisation reaches 1 per μm at 2.94 eV, and at 3.41 eV all of them do, a spread of 0.47 eV. By axis, it is first reached at 3.31 eV along a, 2.94 eV along b and 3.41 eV along c.", "Up to 10 eV, the mean ε₂, smoothed by 0.1 eV, has peaks of 7.4 at 4.7 eV and 4.8 at 9.1 eV.", "The mean index rises by 0.1306 from 656 to 486 nm, for an Abbe number of 10.7, which doesn't count, since the crystal absorbs at or near those wavelengths.", "Sunlight (AM1.5G) offers 4.3 mA/cm² above the band gap of 2.67 eV, of which a film 500 nm thick on a mirror, with no reflection at its front, absorbs 2.0. With only the radiative loss of a perfect absorber with that gap, a film's efficiency would be 4.2%.", "The remaining notes are on the crystal's structure and ground state.", "The crystal's relaxation began in space group Pna2_1 with 16 atoms in the primitive cell, and ended within 0.03 Å of the higher symmetry of space group Pnma.", "Another structure of this formula, one from the Materials Project in space group Ama2, lies 21 meV per atom below the crystal."]}, "run_times": {"this_property": ["HSE06 single point with band energies (16 atoms, 54 k-points, bands at 6 k-points): 43 s on 16 vCPUs (Intel Xeon).", "r²SCAN+rVV10 single point with independent-particle optics (16 atoms, 90 k-points, 132 bands, k·p interpolation between the k-points): 1.7 min on 4 vCPUs (Intel Xeon).", "r²SCAN+rVV10 single point with independent-particle optics (16 atoms, 90 k-points, 1 k-point for the optics, 43 empty bands): 50 s on 4 vCPUs (Intel Xeon).", "Together these used 22 vCPU-minutes."]}}